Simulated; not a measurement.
{"formula": "Li8CeO6", "space_group": "R-3", "property": "orbital make-up of the electronic states", "method": {"name": "r²SCAN, with Löwdin's projections of the states", "program": "our DFT code", "known_error": "In our tests on 61 crystals, our DFT code and VASP agreed within 0.05 eV on a centre and 1 point on a share nine times in ten, but another choice of orbitals often changes a share by 10 to 60% of itself, and typically moves a centre by 0.1 eV, or by 0.3 for an early metal's d and 0.7 for a metal's p."}, "notes": ["Our DFT code projects the states on free atoms' orbitals, made orthogonal by Löwdin's method, and our own script averages over energy, so counts and shares are approximate.", "A shell's centre is the mean energy of the middle 80% of its filled states, over all its element's atoms, and its marks are the means around their 10% and 90% points. Its count includes its share of the bonds, so a formally empty shell has one too.", "What a shell has below the lowest energy that is counted, as in the 2s bands of N, O and F, is left out, so its count can be short.", "Energies are from the valence-band top, and states are counted down to −12 eV. A shell may have gaps between its marks, so its centre is a mean and needn't be a level. Weight in a distant band can pull a mark far out, and the centre too.", "The shares of the highest filled and the lowest empty state are means over any states that are degenerate with them. Those within 0.3 eV can differ, since a flatter band nearby can outweigh that state.", "The rest of the states lies in shells that aren't named, such as most elements' outer s, or in no orbital, as between the atoms. Most metals' empty p shells aren't projected on, so their neighbours' counts and shares take in part of that weight.", "The d shell of Ce is wide enough to take in part of the neighbours' states, so its weight in the filled states can be too high.", "These states are calculated without spin–orbit coupling, which would split Ce 4f.", "The remaining notes are on the crystal's structure and ground state.", "The gap in r²SCAN is typically 20 to 30% too narrow, by our tests."], "structure": {"cell": {"a": 5.584, "c": 16.079}, "sites": [["Li", "6c", 0, 0, 0.3573], ["Li", "18f", 0.0195, 0.3109, 0.2093], ["Ce", "3a", 0, 0, 0], ["O", "18f", 0.0059, 0.3562, 0.7526]], "relaxed_in": "r²SCAN", "starting_structure": "a calculated one from the Materials Project"}, "values": {"filled_shells": {"Ce 5d": {"electrons_per_atom": 1.6, "centre_eV": -2.21, "lower_mark_eV": -2.8, "upper_mark_eV": -1.3}, "Ce 4f": {"electrons_per_atom": 0.9, "centre_eV": -0.75, "lower_mark_eV": -1.7, "upper_mark_eV": -0.2}, "O 2p": {"electrons_per_atom": 5.2, "centre_eV": -1.24, "lower_mark_eV": -2.4, "upper_mark_eV": -0.3}}, "shares_within_0.3_eV_of_the_valence_band_top_percent": {"O 2p": 89, "Ce 4f": 5, "the rest": 6}, "shares_within_0.3_eV_of_the_conduction_band_bottom_percent": {"Ce 4f": 98, "O 2p": 1}, "shares_of_the_highest_filled_state_percent": {"O 2p": 89, "Ce 4f": 4, "the rest": 7}, "shares_of_the_lowest_empty_state_percent": {"Ce 4f": 99}}, "ground_state": {"method": "r²SCAN", "program": "our DFT code", "energy_above_hull_meV_per_atom": 16, "magnetic_order": "none"}, "run_times": {"this_property": ["Our DFT code, r²SCAN single point with density of states (15 atoms, 6×6×6 k-mesh, 12×12×12 k-mesh for the density of states): 13 s on 16 vCPUs (AMD EPYC)."]}}